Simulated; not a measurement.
{"formula": "KCeUS4", "space_group": "Imma", "property": "effective masses", "method": {"name": "r²SCAN+rVV10 without spin–orbit coupling or phonons, as the bare bands' conductivity masses, averaged over each edge's carriers at 300 K", "program": "The DFT code and BoltzTraP2 26.3.1"}, "notes": ["A carrier's mass is the harmonic mean over directions.", "The distance to the next band is the least at one k-point, among the states within 0.1 eV of the edge.", "The masses are averaged over magnetic domains.", "A density-of-states mass is that of one band with both spins which would hold as many carriers.", "The moments are held in their order, which a real crystal may have lost at 300 K. Another order, even of nearly the same energy, can halve or double a heavy mass.", "Values are capped at 50 mₑ. A heavier mass is only rough, and the interpolation's noise can make it far too light.", "In reality an actinide's 5f bands are much changed by spin–orbit coupling and by correlation, which are left out, so the figures for any edge that is made of them are only a rough guide.", "Coordinates of k are in the reciprocal axes of the conventional cell.", "The remaining notes are on the crystal's structure and ground state.", "r²SCAN leaves the 4f electron of trivalent Ce at the Fermi level, which can make an insulator a metal. A partly filled 4f shell has several states in r²SCAN, and a calculation can end in one that is up to 0.1 eV per atom above the lowest.", "A partly filled 5f shell has several states in r²SCAN, and a calculation can end in one that is up to 0.1 eV per atom above the lowest, with another gap and another ranking of the magnetic orders.", "The ground state's moments on uranium are the spins alone, without the orbital moments that spin–orbit coupling brings. The real moments on uranium, and their order, may be quite different, or they may vanish.", "r²SCAN puts the filled 5f levels of uranium too high and the empty ones too low, so the real gap may be much wider than r²SCAN's.", "With spin–orbit coupling a gap in r²SCAN+rVV10 is usually too narrow, so it needn't be nearer the real one than the gap without.", "r²SCAN+rVV10 can choose the wrong magnetic order, or give one to a crystal that really has none."], "caution": "Some of these results are doubtful; see the notes after them.", "values": {"electron_mass_mₑ": 4.3, "electron_masses_by_direction_mₑ": {"along c": 4.0, "along a": 4.3, "along b": 4.7}, "electron_density_of_states_mass_mₑ": 2.9, "effective_density_of_conduction_states_at_300_K_per_cm3": 1.2e+20, "conduction_bottom_at": "zone-boundary point k = (0, 0, 1)", "distance_to_the_next_conduction_band_of_its_spin_eV": 0.0, "distance_to_the_conduction_bottom_of_the_other_spin_eV": 0.82, "hole_mass_mₑ": "over 50", "hole_masses_by_direction_mₑ": {"along b": "over 50", "along c": "over 50", "along a": "over 50"}, "hole_density_of_states_mass_mₑ": 23, "effective_density_of_valence_states_at_300_K_per_cm3": 2.8e+21, "valence_top_at": "Γ", "distance_to_the_next_valence_band_of_its_spin_eV": 0.4, "distance_to_the_valence_top_of_the_other_spin_eV": 0.02}, "structure": {"cell": {"a": 8.396, "b": 8.626, "c": 11.968}, "sites": [["K", "4e", 0, 0.25, 0.6274], ["Ce", "4a", 0, 0, 0], ["U", "4c", 0.25, 0.25, 0.25], ["S", "8h", 0, 0.0448, 0.2385], ["S", "8i", 0.2208, 0.25, 0.0257]], "relaxed_in": "r²SCAN+rVV10", "starting_structure": "a calculated one from the Alexandria database"}, "ground_state": {"method": "r²SCAN+rVV10", "program": "dft", "energy_above_hull_meV_per_atom": 109, "magnetic_order": "ferrimagnetic", "kind_of_order_is_decided_in_this_method": false}, "notes_on_the_results": {"notes": ["Spin–orbit coupling, which is left out, takes much of r²SCAN+rVV10's gap, so the real masses may be far from these, and even several times lighter.", "The valence band comes within 0.02 eV of its top at the zone-boundary point k = (0, 0, 1) too.", "Holes, whose edge lies at Γ: 1400 mₑ along b, 1900 along c and 2400 along a, with a harmonic mean of 1800. Their band comes within 0.02 eV of that edge at the zone-boundary point k = (0, 0, 1), where the gap counts as direct. Their density-of-states mass, that of one band with both spins which would hold as many carriers as all their valleys do, is 23.2 mₑ. At the edge's own wavevector, the next band of its spin lies 0.40 eV lower. Among the states within 0.1 eV of the edge, that vertical distance is no smaller. The other spin's edge lies about 0.02 eV lower.", "HSE06 puts the conduction bottom near k = (0.5, 0, 0), so the electrons' masses may differ from these.", "The gap of these bands, 0.19 eV, is well under HSE06's, 2.42, so their edges may be other states than the real ones, or have other shapes.", "The conduction band may be cerium's 4f, which r²SCAN misplaces.", "The remaining notes are on the crystal's structure and ground state.", "The magnetic order is undecided, since the runs disagree on how the lowest states rank."], "on_the_method": {"known_error": "We have no test on magnets or on bands as narrow as its electrons' and holes', whose masses depend strongly on the functional, and whose real carriers often hop as small polarons."}}, "run_times": {"this_property": ["r²SCAN+rVV10 single point with band energies, 4 runs (14 atoms, 108 k-points, spin-polarised): from 9.4 min (bands at 39 k-points) to 13 min (bands at 320 k-points) on 16 vCPUs (Intel Xeon), summing to 47 min.", "BoltzTraP2, band interpolation and Boltzmann transport (14 atoms, 7 bands, 282 irreducible k-points): 3 s on 4 vCPUs (AMD EPYC).", "Together these used 12 vCPU-hours."]}}